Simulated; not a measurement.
{"formula": "Nb4Mo2Ge3C3", "space_group": "C2/c", "property": "electric field gradients and quadrupole couplings", "method": {"name": "r²SCAN", "program": "dft", "known_error": "In our tests on 74 crystals, 83 quadrupole couplings of various elements lay typically 10% from the measured ones, and within 25% four times in five, though small ones can be far off."}, "notes": ["The gradients are for atoms at rest. Vzz is the tensor's principal value of largest size. A coupling is the size of eQVzz/h, for the isotope's tabulated quadrupole moment Q (Stone, IAEA, INDC(NDS)-0833, 2021). A site's number counts its element's sites in the structure's order."], "caution": "Some of these results are doubtful; see the notes after them.", "structure": {"cell": {"a": 9.672, "b": 5.585, "c": 12.809, "beta": 104.59}, "sites": [["Nb", "8f", 0.1151, 0.0847, 0.0963], ["Nb", "8f", 0.2186, 0.0831, 0.4036], ["Mo", "8f", 0.0553, 0.4166, 0.9161], ["Ge", "4e", 0, 0.892, 0.25], ["Ge", "8f", 0.1547, 0.4289, 0.251], ["C", "4c", 0.25, 0.25, 0], ["C", "8f", 0.0854, 0.2441, 0.4999]], "relaxed_in": "r²SCAN", "starting_structure": "a calculated one from the Open Quantum Materials Database"}, "values": {"sites": {"Nb1": {"Vzz_1e21_V_per_m2": 0.6, "asymmetry": 0.78, "Vzz_axis": "towards a neighbouring C", "isotope": "93Nb", "quadrupole_coupling_size_MHz": 4.62, "highest_NQR_line_MHz": 0.73}, "Nb2": {"Vzz_1e21_V_per_m2": 0.58, "asymmetry": 0.46, "Vzz_axis": "towards a neighbouring C", "isotope": "93Nb", "quadrupole_coupling_size_MHz": 4.51, "highest_NQR_line_MHz": 0.739}, "Mo": {"Vzz_1e21_V_per_m2": -2.39, "asymmetry": 0.06, "isotope": "95Mo", "quadrupole_coupling_size_MHz": 1.27, "highest_NQR_line_MHz": 0.382}, "Ge1": {"Vzz_1e21_V_per_m2": -13.2, "asymmetry": 0.32, "isotope": "73Ge", "quadrupole_coupling_size_MHz": 62.4, "highest_NQR_line_MHz": 10.3}, "Ge2": {"Vzz_1e21_V_per_m2": -13.1, "asymmetry": 0.35, "isotope": "73Ge", "quadrupole_coupling_size_MHz": 61.9, "highest_NQR_line_MHz": 10.2}, "C1": {"Vzz_1e21_V_per_m2": -0.31, "asymmetry": 0.18}, "C2": {"Vzz_1e21_V_per_m2": 0.21, "asymmetry": 0.53}}}, "ground_state": {"method": "r²SCAN", "program": "dft", "energy_above_hull_meV_per_atom": 45, "magnetic_order": "none"}, "notes_on_the_results": {"notes": ["At Nb1, a coarser mesh of k-points changes the gradient by 6%.", "By Löwdin's projections, Nb1's d orbitals hold 4.18 electrons, and dxy + dx²−y² − (dxz + dyz)/2 − dz² is +0.04, with z along the axis of Vzz; Nb2's d orbitals hold 4.18 electrons, and dxy + dx²−y² − (dxz + dyz)/2 − dz² is +0.05, with z along the axis of Vzz. These counts move charge from anions to cations, so they compare only between sites with like neighbours, and to about 0.03 electron. A positive imbalance makes Vzz more positive, but uneven p orbitals, which aren't counted, often outweigh it.", "At Mo, Ge1, Ge2, C1 and C2, a coarser mesh of k-points may change the gradient by up to a quarter, or by 0.04 × 10²¹ V/m² where it is small."]}, "run_times": {"this_property": ["r²SCAN single point with electric field gradients, 2 runs (24 atoms): 26 s (288 k-points) and 30 s (560 k-points) on 16 vCPUs.", "r²SCAN single point (24 atoms, 288 k-points): 47 s on 16 vCPUs (Intel Xeon).", "Together these used 27 vCPU-minutes."]}}